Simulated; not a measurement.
{"material": "amorphous Hf₆₁Zr₃₂Y₇ oxide", "family": "amorphous high-κ oxides", "design": {"base": "Hf", "second": "Zr", "second_percent": 32, "third": "Y", "third_percent": 7, "fourth": null, "fourth_percent": 0, "nitrogen": 0}, "nominal_atomic_percent": {"Hf": 20.57, "O": 66.27, "Y": 2.36, "Zr": 10.79}, "method": "One cell of this glass, which learned potentials quenched from the melt and DFT then relaxed. One cell's values scatter about the glass's. Springs kept the hot anions from pairing. So fast a quench leaves more disorder than a real glass has, and the composition may really crystallise or unmix. VASP then calculated the cells in r²SCAN+rVV10 at one k-point, without spin. A cell counts as relaxed if no force is over 0.15 eV/Å. A learned potential proposes how the ions follow a strain or a field, and directions in which it slides are pinned. That can leave one cell's modulus a fifth too high. The moduli are Voigt's averages, an upper bound. Neighbours are counted within 1.32 times the cation's usual distance to its three nearest anions, and their means are over the cations. The mean bond length averages each kind of bond's median. The formation energy is from the elements' crystals and molecules, whose runs had their own cutoff and k-meshes, with no correction. The electrons' responses are plain r²SCAN's. The spectrum is of independent electrons on a finer mesh, with the empty bands raised by HSE06's shift. Tauc's line is fitted where α is 30,000 to 200,000 per cm, and no gap is given where it ends well below the cells' lowest transitions. The index is at 633 nm, from ε∞ in a finite field, with that spectrum's dispersion.", "check_against_measurements": {"summary": "Against measurements on dense films and bulk glasses of oxides and oxynitrides, this method's mean error, and its root-mean-square error in a change, were: density 1% low and 5% (45 cases); Young's modulus 18% low and 21% (29 cases); index 1% high and 3% (34 cases); dielectric constant κ 3% low and 37% (76 cases); Tauc gap 13% low and 23% (31 cases, and 1 with no value). Over amorphous materials of all sorts, they were 1% high and 2% for 50 bond lengths, and 1% high and 13% for 53 coordination numbers. No formation energy or thermal conductivity was compared.", "properties": {"density": {"bar": "met", "least_change_taken_as_resolved": "12%"}, "Young's modulus": {"bar": "missed, with an error in a change of 21% (23% among films), against a bar of 11% and 64% for predicting no change", "least_change_taken_as_resolved": "26%"}, "refractive index": {"bar": "missed, with an error in a change of 4.1% among films, against a bar of 3.5% and 19% for predicting no change", "least_change_taken_as_resolved": "7%"}, "dielectric constant κ": {"bar": "missed, with an error in a change of 37% (45% among films), against a bar of 15% and 90% for predicting no change", "least_change_taken_as_resolved": "57%"}, "Tauc gap": {"bar": "missed, with an error in a change of 23%, against a bar of 9% and 39% for predicting no change", "least_change_taken_as_resolved": "26%"}, "mean bond length": {"bar": "missed, with an error in a change of 2.7% among films, against a bar of 2% and 22% for predicting no change", "least_change_taken_as_resolved": "4%"}, "mean coordination number": {"bar": "missed, with an error in a change of 13% (15% among films), against a bar of 10% and 69% for predicting no change", "least_change_taken_as_resolved": "17%"}}}, "known_limit": "In the comparison with measurements, five of nine films with much La or Zr had a calculated κ of 1.6 to 1.8 times the measured one, though two of LaLuO₃ had a third too little. So a rise in κ that comes from adding either may not be real.", "atoms_in_the_cell": {"Hf": 21, "O": 67, "Y": 2, "Zr": 11}, "density_g_per_cm3": 7.991, "youngs_modulus_gpa": 141.817, "mean_coordination": 6.559, "mean_bond_length_angstrom": 2.141, "formation_energy_ev_per_atom": -3.71, "bulk_modulus_gpa": 134.373, "shear_modulus_gpa": 53.552, "failures": [], "structure_from_the_learned_potential": {"cubic_cell_side_angstrom": 10.796, "positions_angstrom": {"Hf": [[5.76, 3.501, 7.576], [2.659, 6.984, 9.754], [5.889, 5.357, 10.409], [4.545, 7.529, 2.285], [7.678, 3.712, 4.71], [0.22, 4.901, 9.4], [1.719, 3.586, 0.899], [3.838, 9.199, 5.598], [3.258, 5.476, 5.144], [10.588, 4.853, 4.017], [5.067, 9.071, 9.447], [8.783, 10.682, 3.788], [1.963, 0.034, 8.322], [3.704, 1.899, 5.55], [7.553, 2.031, 1.858], [5.358, 6.784, 7.219], [5.047, 0.226, 2.952], [10.64, 1.587, 6.05], [6.847, 0.857, 6.033], [4.901, 4.218, 2.609], [10.28, 1.337, 0.323]], "O": [[1.393, 10.028, 2.477], [10.632, 5.401, 7.491], [5.088, 0.196, 5.134], [2.916, 10.792, 6.558], [5.215, 0.221, 9.267], [9.384, 6.127, 2.521], [0.034, 5.1, 0.764], [0.567, 7.025, 9.734], [9.622, 1.085, 2.246], [2.828, 1.012, 9.874], [9.935, 3.195, 5.122], [2.43, 6.735, 7.75], [4.046, 2.392, 7.409], [3.213, 1.016, 3.609], [5.888, 2.647, 5.631], [3.652, 3.202, 1.138], [6.349, 4.909, 3.869], [0.976, 3.538, 2.822], [9.409, 7.661, 7.991], [10.05, 8.192, 5.519], [4.655, 8.694, 7.425], [4.567, 5.003, 6.716], [7.435, 6.384, 0.35], [2.208, 7.891, 0.892], [0.803, 9.143, 7.954], [9.424, 8.905, 3.028], [5.071, 8.628, 0.673], [0.564, 1.334, 7.836], [3.748, 3.662, 4.391], [7.694, 4.022, 6.727], [9.608, 8.178, 0.463], [7.073, 9.052, 9.73], [7.538, 9.433, 4.867], [7.051, 1.819, 7.862], [6.576, 5.471, 8.399], [5.248, 3.55, 9.585], [4.126, 9.17, 3.48], [9.106, 10.29, 8.265], [1.393, 1.506, 1.234], [8.623, 3.705, 2.825], [1.251, 5.52, 5.258], [4.095, 0.289, 1.193], [1.943, 8.428, 5.464], [6.59, 1.386, 0.142], [0.849, 7.025, 3.165], [8.964, 5.517, 5.112], [8.876, 2.784, 0.402], [7.268, 7.188, 6.521], [6.441, 7.61, 2.73], [8.899, 10.735, 10.664], [5.608, 2.196, 2.69], [0.064, 0.155, 4.496], [4.43, 7.2, 5.415], [2.244, 5.06, 10.246], [4.722, 6.886, 9.311], [3.66, 5.893, 3.244], [2.98, 9.172, 9.612], [7.698, 1.658, 4.16], [6.613, 4.018, 1.142], [4.64, 5.805, 1.075], [6.783, 10.117, 7.334], [7.076, 10.674, 2.379], [1.625, 2.115, 5.267], [0.517, 2.99, 10.137], [0.662, 10.44, 10.267], [8.909, 0.402, 5.935], [9.039, 4.985, 9.514]], "Y": [[8.043, 7.261, 4.132], [7.509, 8.678, 1.058]], "Zr": [[8.436, 9.092, 6.753], [2.36, 10.172, 0.648], [4.591, 1.806, 10.514], [1.307, 1.343, 3.285], [0.679, 7.332, 6.975], [8.622, 4.84, 1.039], [0.245, 7.067, 1.251], [0.579, 8.808, 3.975], [8.533, 5.661, 7.529], [7.365, 0.324, 9.243], [10.081, 9.067, 9.491]]}}, "structure_relaxed_by_dft": {"cubic_cell_side_angstrom": 10.764, "positions_angstrom": {"Hf": [[5.746, 3.488, 7.553], [2.678, 6.951, 9.745], [5.876, 5.342, 10.366], [4.468, 7.525, 2.233], [7.665, 3.701, 4.701], [0.236, 4.878, 9.37], [1.712, 3.574, 0.904], [3.83, 9.177, 5.568], [3.25, 5.465, 5.127], [10.563, 4.874, 3.998], [5.062, 9.061, 9.391], [8.752, 10.641, 3.773], [1.964, 0.03, 8.301], [3.686, 1.896, 5.53], [7.537, 2.032, 1.858], [5.327, 6.759, 7.193], [5.037, 0.23, 2.948], [10.593, 1.585, 6.046], [6.822, 0.852, 6.012], [4.886, 4.221, 2.597], [10.26, 1.325, 0.315]], "O": [[1.381, 9.988, 2.468], [10.607, 5.378, 7.47], [5.067, 0.195, 5.118], [2.891, 10.756, 6.519], [5.203, 0.235, 9.237], [9.355, 6.099, 2.508], [0.049, 5.075, 0.766], [0.589, 7.01, 9.731], [9.606, 1.078, 2.246], [2.819, 1.016, 9.855], [9.899, 3.179, 5.084], [2.45, 6.713, 7.735], [4.041, 2.36, 7.401], [3.202, 1.023, 3.599], [5.871, 2.647, 5.606], [3.648, 3.203, 1.151], [6.348, 4.925, 3.857], [0.974, 3.54, 2.831], [9.385, 7.629, 7.977], [10.02, 8.183, 5.514], [4.64, 8.674, 7.386], [4.55, 4.975, 6.687], [7.413, 6.367, 0.349], [2.26, 7.841, 0.937], [0.816, 9.111, 7.931], [9.387, 8.859, 3.014], [5.033, 8.634, 0.644], [0.553, 1.323, 7.83], [3.738, 3.657, 4.375], [7.691, 3.992, 6.717], [9.573, 8.137, 0.458], [7.065, 9.013, 9.68], [7.493, 9.399, 4.848], [7.037, 1.818, 7.839], [6.555, 5.446, 8.363], [5.232, 3.544, 9.557], [4.099, 9.154, 3.462], [9.094, 10.271, 8.233], [1.393, 1.507, 1.235], [8.583, 3.686, 2.808], [1.246, 5.521, 5.274], [4.088, 0.308, 1.199], [1.941, 8.389, 5.441], [6.577, 1.383, 0.144], [0.833, 6.969, 3.179], [8.937, 5.503, 5.102], [8.853, 2.766, 0.391], [7.236, 7.168, 6.502], [6.376, 7.603, 2.696], [8.879, 10.684, 10.642], [5.599, 2.199, 2.7], [0.065, 0.145, 4.499], [4.416, 7.177, 5.392], [2.245, 5.028, 10.209], [4.73, 6.875, 9.279], [3.643, 5.879, 3.223], [2.968, 9.141, 9.581], [7.677, 1.645, 4.155], [6.588, 4.011, 1.133], [4.607, 5.805, 1.041], [6.755, 10.09, 7.318], [7.056, 10.644, 2.378], [1.613, 2.112, 5.268], [0.509, 2.974, 10.106], [0.667, 10.406, 10.24], [8.876, 0.386, 5.913], [9.02, 4.968, 9.494]], "Y": [[7.948, 7.217, 4.113], [7.479, 8.66, 1.053]], "Zr": [[8.411, 9.059, 6.733], [2.369, 10.145, 0.647], [4.58, 1.811, 10.491], [1.288, 1.349, 3.288], [0.693, 7.303, 6.942], [8.597, 4.824, 1.022], [0.241, 7.043, 1.252], [0.571, 8.777, 3.967], [8.51, 5.644, 7.505], [7.353, 0.33, 9.217], [10.05, 9.029, 9.46]]}}, "run_times": ["melt and quench on the learned potential PET-MAD-S 1.6 (with VASP's single points, to correct its pressure), 6 runs (98 to 101 atoms): 6,397 to 8,954 s each on 4 vCPUs (AMD EPYC).", "r²SCAN+rVV10 relaxation in VASP, 6 runs (98 to 101 atoms): 399 to 617 s each on 16 vCPUs (AMD EPYC, Intel Xeon).", "r²SCAN response to a field in VASP, 4 runs (98 to 101 atoms): 1,091 to 4,182 s each on 16 vCPUs (AMD EPYC, Intel Xeon).", "r²SCAN+rVV10 force constants in VASP, 4 runs (98 to 101 atoms): 590 to 903 s each on 16 vCPUs (AMD EPYC, Intel Xeon).", "r²SCAN+rVV10 elastic constants in VASP, with no result: 2,043 s on 16 vCPUs (Intel Xeon).", "HSE06 levels in VASP, 4 runs (98 to 101 atoms): 260 to 402 s each on 16 vCPUs (AMD EPYC).", "r²SCAN optical spectrum in VASP, 4 runs (98 to 101 atoms): 537 to 1,950 s each on 16 vCPUs (AMD EPYC, Intel Xeon).", "r²SCAN+rVV10 elastic constants in VASP, 5 runs (98 to 101 atoms): 736 to 2,850 s each on 16 vCPUs (AMD EPYC, Intel Xeon)."]}